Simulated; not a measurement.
{"fragment": "Al(C2H5)Br", "formula": "AlC2H5Br", "face": "γ-TiAl(110)", "about": "Part of a network of reactions for the thermal atomic layer deposition of TiAl on itself. The slab was cut from the crystal at rev-vdW-DF2's lattice (a = 2.808, c = 4.064 Å), and is 8.4 Å thick, with its lowest 57% of atoms held and Al outermost. Its indices are those of the usual four-atom cell, whose a is √2 times that one. In rev-vdW-DF2 it had the lowest surface energy, by only 1 to 3%, of 8 endings of 5 low-index faces that aren't polar, each in its smallest cell, at chemical potentials midway between those of the film's equilibria with its two neighbouring solids. In rev-vdW-DF2's tests of this slab with Cl, CO and an adatom, a finer k-mesh than the energies' moved an energy of adsorption by up to 0.02 eV (1.3%), a wider cell (where the site was the same) by 0.02 eV (1.4%), and more held layers by 0.09 eV (6.0%), where the percentages are of those energies' mean size. The film is taken to be this form of the crystal, though it may grow in another, or be amorphous. The clean slab has no moment in rev-vdW-DF2, but r²SCAN+rVV10 has a magnetic state that is 5 meV an atom lower, which isn't used.", "method": "Plane-wave PAW DFT. rev-vdW-DF2 made the structures and vibrations, from starts that learned potentials proposed, and r²SCAN+rVV10, optB88-vdW and RPBE are single points on those structures. optB88-vdW is close kin to rev-vdW-DF2, so their agreement shows little, and RPBE has no dispersion, so it binds large fragments too weakly. A star marks what is adsorbed. Each fragment is alone in its cell on a clean face, where a film that grows is crowded and rough. Energies are electronic, with no zero-point energy unless they say so. The slab is Al48Ti36, with its lowest 48 atoms held, in a cell of 1.37 nm² by 27.5 Å, with a dipole correction. Its k-mesh is 2×2 shifted for structures and 3×3 for energies, which are extrapolated from a Gaussian smearing of 0.2 eV. Each energy had a search for lower electronic states. rev-vdW-DF2's also tested for a magnet, and the other methods have spin only where it found one. Free molecules and solids were relaxed in rev-vdW-DF2 too, in cells and meshes of their own, and each method has one cutoff for them and the slab. Atoms count as bonded within 1.22 times the sum of their covalent radii plus 0.1 Å, and hollows of different stacking aren't told apart. Wavenumbers are with the slab held still, so by the reduced mass the stretch of a bond to one of its atoms is too low, by up to about half where that atom is much the lighter.", "search": "The learned potential PET-MAD relaxed 112 starts, which were made by docking it at random sites. It then tried 64 changes to the lowest. Another learned potential relaxed 144 more starts. DFT relaxed 5 of the proposed structures.", "known_errors": ["Against 9 binding energies of H, O and small molecules on Ru, Rh and Ir, derived from measurements, the mean absolute error was 0.33 eV (29% of the mean size) in rev-vdW-DF2, 0.49 (43%) in r²SCAN+rVV10, 0.33 (29%) in optB88-vdW and 0.29 (25%) in RPBE. In rev-vdW-DF2, all of them were too strong. RPBE's error is mostly that of NH₃ and two alkanes, which it binds too weakly or not at all. In rev-vdW-DF2, 7 differences between them of over 0.2 eV (0.61 on average) were 25% off, and 100% had the right sign. So rev-vdW-DF2 missed our pass mark (0.2 eV and 25%, with differences under 50% off and 85% right in sign). Trends between faces are barely tested. No measured case had a halogen, a precursor or a large ligand, or was on Mo or a compound.", "In all 26 whole reactions that were checked against tabulated enthalpies (of metal halides, carbonyls and RuO₄), all four methods put the way from the gaseous precursor to the film too far uphill, by a mean 1.6 to 1.9 eV a molecule (47% to 57% of the mean size). Their spread doesn't show this error, and how it's shared among the steps is unknown.", "A random 75 early fragments were searched again, about three times as hard and from another seed. In rev-vdW-DF2 that found a state over 0.1 eV lower (3% of a mean formation energy) in 6 of them, by at most 0.8 eV. The larger ones among them had had about 50 to 65 starts on PET-MAD, where later ones have 112."], "first_starts_that_became_something_else_on_PET-MAD": {"Al(C2H5)* + Br*": 1}, "formation_energy_eV": {"reaction": "Al(solid) + HBr(g) + 2 CH4(g) → Al(C2H5)Br* + 2 H2(g)", "rev-vdW-DF2": -1.09, "r²SCAN+rVV10": -1.08, "optB88-vdW": -1.26, "RPBE": -0.28, "range": "0.98 eV, 106% of their mean size (0.18 eV without RPBE)", "signs": "agree"}, "in_rev-vdW-DF2": {"bonded": "Al to 4 Al and 1 Ti; Br to 1 Al", "bonds_to_the_slab_Å": {"Al1–Ti(s)": [2.65], "Al1–Al(s)": [2.86, 2.89, 2.9, 2.92], "Br2–Al(s)": [2.52]}, "own_bonds_Å": {"Al1–Br2": 2.63, "Al1–C3": 1.99, "C3–H4": 1.1, "C3–H5": 1.11, "C3–C6": 1.54, "C6–H7": 1.1, "C6–H8": 1.1, "C6–H9": 1.1}, "bader_charge_e": -0.58, "bader_charges_e": {"Al1": 0.94, "Br2": -0.82, "C3": -0.65, "H4": -0.0, "H5": -0.04, "C6": 0.03, "H7": -0.01, "H8": -0.01, "H9": -0.03}, "work_function_eV": {"clean": 4.29, "with_it": 4.45}, "d_band_centre_of_the_bonded_atoms_when_clean_eV": 1.13, "largest_move_of_a_slab_atom_Å": 0.2, "poses_and_their_eV_above_it_on_the_structures_mesh": [["Al to 4 Al and 1 Ti; Br to 1 Al", 0.0], ["Al to 4 Al and 1 Ti; Br to 1 Al", 0.02]], "structure_Å": "Al1 0.00 0.00 1.38; Br2 1.83 -1.42 2.64; C3 -0.75 0.84 3.03; H4 -0.86 0.04 3.79; H5 -1.77 1.20 2.83; C6 0.12 1.99 3.56; H7 1.14 1.64 3.79; H8 -0.30 2.42 4.48; H9 0.20 2.80 2.82; Ti(s) 0.03 -0.08 -1.27; Al(s) 2.14 -1.50 0.14; Al(s) -2.12 -1.46 0.00; Al(s) 2.10 1.34 -0.02; Al(s) -2.16 1.31 -0.05"}, "run_times": ["a search for a fragment's poses with the learned potential PET-MAD (93 atoms): 938 s on 16 vCPUs (Intel Xeon).", "relaxations with a learned potential, and not DFT (93 atoms): 28 s on one shared H100.", "rev-vdW-DF2 relaxation of a slab, 6 runs (84 to 93 atoms): 24 to 366 s each on 16 vCPUs (AMD EPYC, Intel Xeon).", "rev-vdW-DF2 single point on a slab, with a search for lower electronic states, 3 runs (84 to 93 atoms): 22 to 558 s each on 16 vCPUs (AMD EPYC, Intel Xeon).", "r²SCAN+rVV10 single point on a slab, with a search for lower electronic states, 2 runs (84 to 93 atoms): 122 to 177 s each on 16 vCPUs (AMD EPYC).", "optB88-vdW single point on a slab, with a search for lower electronic states, 2 runs (84 to 93 atoms): 37 to 131 s each on 16 vCPUs (AMD EPYC, Intel Xeon).", "RPBE single point on a slab, with a search for lower electronic states, 2 runs (84 to 93 atoms): 27 to 67 s each on 16 vCPUs (AMD EPYC, Intel Xeon).", "rev-vdW-DF2 force constants of an adsorbate by finite differences in the DFT code, 2 runs (93 atoms): 575 to 1,130 s each on 16 vCPUs (Intel Xeon)."]}